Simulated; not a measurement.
{"formula": "Mg2AgAu4Zn", "space_group": "P4/mmm", "property": "phonon-limited electrical resistivity", "method": {"name": "Harmonic phonons and their coupling to the electrons by linear response in r²SCAN, without spin–orbit coupling, and then the Boltzmann equation, whose result our own script scales to the converged plasma energy", "program": "dft", "known_error": "In our tests it gave 0.35 to 1.6 times the measured resistivities of 37 compounds, and typically 0.85 times."}, "notes": ["Mg and Zn are ordered here on sites with like surroundings, over which a real sample may mix them at random. The resistivity is the ordered model's. Scattering by disorder is left out, and can far outweigh the phonons', so the disordered alloy's may be many times higher.", "The mesh of phonons stands for a supercell 11 Å wide. The electrons' smearing of 0.4 eV, with which the phonons were calculated, can hide a weak charge-density wave. For the sums over the Fermi surface, the phonons and their coupling were interpolated onto a much denser mesh.", "The resistivity that is given without an axis is the inverse of the conductivity's mean over directions, the mean free path is a mean too, and the plasma energy a root mean square.", "Spin–orbit coupling is left out, which may matter with Au.", "In our tests on 20 superconductors, λ in r²SCAN was typically 1.5 times the value inferred from experiment."], "caution": "Some of these results are doubtful; see the notes after them.", "structure": {"cell": {"a": 4.415, "c": 6.95}, "sites": [["Mg", "1a", 0, 0, 0], ["Mg", "1d", 0.5, 0.5, 0.5], ["Ag", "1b", 0, 0, 0.5], ["Au", "4i", 0, 0.5, 0.2355], ["Zn", "1c", 0.5, 0.5, 0]], "relaxed_in": "r²SCAN", "starting_structure": "a calculated one from the Open Quantum Materials Database"}, "values": {"resistivity_300K_microohm_cm": 7.0, "resistivity_by_axis_300K_microohm_cm": {"a": 6.8, "c": 7.6}, "resistivity_rise_300K_percent_per_K": 0.34, "resistivity_77K_microohm_cm": 1.5, "resistivity_of_8nm_wire_along_best_of_three_axes_300K_microohm_cm": 18, "current_weighted_mean_free_path_300K_nm": 15, "drude_lifetime_300K_fs": 11, "electronic_thermal_conductivity_by_wiedemann_franz_300K_W_per_m_K": 100, "plasma_energy_eV": 8.1, "plasma_energy_by_axis_eV": {"a": 8.3, "c": 7.6}, "root_mean_square_fermi_speed_1e6_m_per_s": 1.3, "states_of_both_spins_at_fermi_level_per_eV_per_atom": 0.25, "electron_phonon_coupling_lambda": 0.38, "transport_electron_phonon_coupling": 0.39, "phonon_energy_below_which_half_of_the_transport_coupling_lies_meV": 6.9, "phonon_energy_below_which_half_of_the_resistivity_at_77K_lies_meV": 6.6}, "ground_state": {"method": "r²SCAN", "program": "dft", "energy_above_hull_meV_per_atom": 4, "magnetic_order": "none"}, "notes_on_the_results": {"notes": ["The values aren't for the structure given, but for the one to which it relaxes again in r²SCAN, where its volume is 0.2% smaller and its cell's proportions change by 6%.", "In μΩ cm, the resistivity is 1207 times the transport coupling, λ_tr, over the square of the plasma energy in eV, times 0.99 for how fully 300 K excites the phonons, and times 0.99 for the rest: the current favours the states that scatter least, and the bands change within kT of the Fermi level. The rise with temperature and the value at 77 K are by Ziman's formula, which at 77 K lay 10 to 80% above the full Boltzmann equation in our tests.", "The wire is a square one along a, the best of three directions at right angles, whose walls scatter every electron diffusely. Wires in other directions may differ: in our two tests on cubic metals, they gave up to 7% more in NiAl, and about twice as much in ReO₃.", "The mean free path isn't scaled to the converged plasma energy, and its convergence with the mesh for the Fermi surface wasn't checked. With an eighth of the points on the mesh for the Fermi surface, the resistivity comes out within 1%, and the wire's differs by 1%. The full mesh's density of states is within 3% of the converged one. The phonons' own mesh wasn't refined. At q = (0, 0, 0.5), q = (0.5, 0, 0.5) and q = (0.5, 0.5, 0.5) in the reciprocal axes of the cell that is given, where a distortion would double the primitive cell, the phonons are merely interpolated, so an instability there could be missed."]}, "run_times": {"this_property": ["r²SCAN single point, 2 runs (8 atoms): 7 s (64 k-points) and 18 s (640 k-points) on 4 vCPUs (Intel Xeon).", "r²SCAN relaxation (8 atoms, 294 k-points, 10 steps): 35 s on 4 vCPUs (Intel Xeon).", "r²SCAN DFPT electron–phonon coupling with its ground state, Boltzmann resistivity and Eliashberg equations (8 atoms, 216 k-points, 8-point q-mesh, 4,096-point fine k- and q-mesh): 24 min on 60 vCPUs (Intel Xeon).", "Together these used 24 vCPU-hours."]}}